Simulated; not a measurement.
{"formula": "ZnIr2S4", "space_group": "Fd-3m", "property": "band gap under pressure", "method": {"name": "r²SCAN, from cells of slightly less and more volume with the shape and atoms relaxed, at 0 K", "program": "dft", "known_error": "In our tests of r²SCAN on nine mostly stiff crystals without moments, the gap's dE/d ln V was on average 1.0 eV from the measured one and its dE/dP 7 meV per GPa, though a soft crystal's error per GPa can be many times that."}, "notes": ["The slopes leave out spin–orbit coupling, which can change them.", "The remaining notes are on the crystal's structure and ground state.", "The gap in r²SCAN is typically 20 to 30% too narrow, by our tests."], "caution": "Some of these results are doubtful; see the notes after them.", "values": {"gap_slope_with_pressure_meV_per_GPa": 6.0, "gap_slope_with_log_volume_eV": -0.73, "least_direct_gap_slope_with_log_volume_eV": -0.59, "hydrostatic_bulk_modulus_GPa": 122}, "structure": {"origin_choice": 2, "cell": {"a": 9.996}, "sites": [["Zn", "8a", 0.125, 0.125, 0.125], ["Ir", "16d", 0.5, 0.5, 0.5], ["S", "32e", 0.2633, 0.2633, 0.2633]], "relaxed_in": "r²SCAN", "starting_structure": "a calculated one from the Open Quantum Materials Database"}, "ground_state": {"method": "r²SCAN", "program": "dft", "energy_above_hull_meV_per_atom": 3, "band_gap_eV": 1.26, "band_gap_with_spin_orbit_eV": 1.29, "magnetic_order": "none"}, "notes_on_the_results": {"notes": ["With 2% less and more volume (steps of 0.02 in ln V), and the shape and atoms relaxed, the pressure changes by +2.55 and −2.33 GPa, which is a bulk modulus of 122 GPa.", "The r²SCAN gap changes by +14 meV when squeezed and by −15 meV when stretched, so dE/d ln V is −0.73 eV and dE/dP is 6.0 meV per GPa.", "The least direct gap changes by +8 meV when squeezed and by −16 meV when stretched, so its dE/d ln V is −0.59 eV and its dE/dP is 4.9 meV per GPa. The two sides differ, so that slope is rough.", "A slope of under 1 eV in the volume is within the method's error, so even its sign is unsure."]}, "run_times": {"this_property": ["r²SCAN relaxation in a fixed cell, 3 runs (14 atoms, 6×6×6 k-mesh): from 6 s (1 step) to 8 s (2 steps) on 16 vCPUs (AMD EPYC), summing to 21 s.", "r²SCAN single point with band energies, 3 runs (14 atoms, 4×4×4 k-mesh, bands at 9 k-points): 9 to 10 s each on 4 vCPUs (AMD EPYC), summing to 28 s.", "Together these used 7.5 vCPU-minutes."]}}